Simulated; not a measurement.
{"material": "amorphous Hf₀.₈Zr₀.₂O₂ on monolayer MoTe₂", "family": "amorphous insulators on monolayer channels", "design": {"channel": "MoTe2", "host": "Hf", "guest": "Zr", "share": 0.2, "nitrogen": 0}, "what": "one periodic stack of amorphous Hf₀.₈Zr₀.₂O₂ and monolayer MoTe₂, with two interfaces", "formula": "Hf36Mo12Zr9H8O94Te24", "method": "A stack is periodic, with one perfect trigonal prismatic sheet of 12 formula units between the two faces of a film of the insulator. The film was melted and quenched alone by the learned potential PET-MAD, with every mass set to 25 u, and four hydrogens on each face, which extra anions balance (two H₂O in an oxide). Restraints kept it within 21 Å, the anions apart, and each hydrogen on an anion near its face. That potential, with D3's dispersion, laid the sheet on the film and set the stack's height. Then r²SCAN+rVV10 relaxed its atoms for up to about eight steps at Γ, and r²SCAN at one other k-point lined up the sheet and the film's middle by the potentials at their atoms. The insulator's edges are medians over 6 cells of the glass alone, which PET-MAD quenched and r²SCAN relaxed. They are from PBE0 with 1/ε∞ of exact exchange, in one snapshot of PET-MAD's zero-point and 300 K vibrations. The sheet is cut from the 2H crystal, as r²SCAN+rVV10 relaxes that. Its edges are the free sheet's in HSE06, each moved as spin–orbit coupling moves r²SCAN's. The code is our DFT code, but for the crystal, the spin–orbit shifts and the glass's ε∞, which are VASP's.", "check_against_measurements": {"summary": "This method failed its check, against 20 barriers for holes by photoemission on MoS₂ and WS₂ of one or more layers. A change of insulator was 1.31 eV off (root mean square), where 0.5 was allowed and predicting no change gives 1.28. The values were 1.0 eV off, and the worst, one each of TiO₂ and ZnO, 2.5 eV. Three changes of channel on silica were 0.95 eV off, against 0.57. Six conduction edges by internal photoemission were from 0.4 eV too low to 1.4 eV too high. These figures are from before hydrogen was tethered to the anions in the melt. The channel's gap, which the barrier for electrons subtracts, is unchecked, as are the density, the permittivity and the bonds.", "properties": {}}, "caveats": ["The barriers rest on the dipoles of the film's faces, which the potential and the assumed amount of hydrogen set, and the standard errors leave that out. The potential feels no long-range field, and nothing keeps a film unpolarised. So a stack's barriers are for the film's middle, between faces whose own can differ by 2 eV. An insulator that is grown on a sheet may meet it quite differently, and its screening of the sheet's gap isn't included.", "A stack has a gap if r²SCAN gives it over 0.3 eV at its one k-point. The others are averaged in, and the mean is unsound if they are the majority.", "By our own rule, a cell is partly crystallised if its cations' strongest Bragg peak is over half a perfect crystal's. Glassy ones have 0.15 to 0.4 of it, and some lie between.", "The hybrid's gaps of these glasses can miss those of real films by about 2 eV either way. Silica's is 9.9 eV against a measured 8.9 (Afanas'ev and Stesmans, 2000).", "The quick quench leaves defects in some films, such as molecules of water, or silicon with under four anions."], "this_stack": {"electron_barrier_ev": 1.506, "hole_barrier_ev": 3.186, "r2scan_gap_at_one_k_point_ev": 1.525}, "mean_of_all_stacks": {"electron_barrier_ev": 1.819, "hole_barrier_ev": 2.875, "percent_with_a_gap": 100.0}, "partly_crystallised": false, "strongest_bragg_peak_of_the_cations": 0.251, "closest_pair_across_without_hydrogen": {"atoms": "Te–O", "angstrom": 3.22}, "hydrogens_on_no_anion": 0, "quench_ps": 14.1, "structure_from_learned_potential": {"lattice_angstrom": [[12.271, 0.0, 0.0], [-6.135, 10.627, 0.0], [0.0, 0.0, 25.15]], "sites_fractional": [["Mo", 0.1689, 0.6644, 0.0675], ["Te", 0.835, 0.331, 0.9971], ["Te", 0.8358, 0.3316, 0.1394], ["Mo", 0.3335, 0.9964, 0.0693], ["Te", 0.0012, 0.6644, 0.9966], ["Te", 0.0025, 0.6645, 0.1394], ["Mo", 0.168, 0.164, 0.068], ["Te", 0.8355, 0.8311, 0.9964], ["Te", 0.8344, 0.8312, 0.1395], ["Mo", 0.3347, 0.4978, 0.0672], ["Te", 0.0018, 0.1646, 0.9963], ["Te", 0.0013, 0.1645, 0.1391], ["Mo", 0.5022, 0.8329, 0.0677], ["Te", 0.1681, 0.4976, 0.9954], ["Te", 0.1689, 0.4984, 0.1388], ["Mo", 0.5024, 0.3318, 0.0683], ["Te", 0.1682, 0.9966, 0.9971], ["Te", 0.1673, 0.9976, 0.1402], ["Mo", 0.6693, 0.6644, 0.0676], ["Te", 0.3355, 0.3306, 0.9964], ["Te", 0.3353, 0.3305, 0.1388], ["Mo", 0.835, 0.998, 0.0677], ["Te", 0.5022, 0.6652, 0.9964], ["Te", 0.5031, 0.6665, 0.1381], ["Mo", 0.6687, 0.1646, 0.0684], ["Te", 0.3351, 0.832, 0.9966], ["Te", 0.3353, 0.8299, 0.1398], ["Mo", 0.8347, 0.4978, 0.0682], ["Te", 0.4989, 0.1618, 0.9985], ["Te", 0.502, 0.1648, 0.14], ["Mo", 0.0014, 0.8312, 0.0684], ["Te", 0.6684, 0.4969, 0.9964], ["Te", 0.6683, 0.4983, 0.1397], ["Mo", 0.0026, 0.3319, 0.0677], ["Te", 0.6686, 0.9988, 0.9964], ["Te", 0.669, 0.9982, 0.1393], ["O", 0.0808, 0.2337, 0.523], ["Zr", 0.7475, 0.8014, 0.7387], ["O", 0.872, 0.6742, 0.6199], ["O", 0.7275, 0.2096, 0.5228], ["Hf", 0.1624, 0.0733, 0.6541], ["O", 0.7756, 0.8955, 0.2846], ["Zr", 0.0805, 0.2844, 0.374], ["O", 0.3237, 0.9642, 0.7738], ["O", 0.308, 0.7193, 0.3828], ["O", 0.0044, 0.9806, 0.6028], ["O", 0.3408, 0.1247, 0.6283], ["O", 0.5162, 0.2366, 0.3333], ["O", 0.5701, 0.4563, 0.7316], ["Hf", 0.0938, 0.9988, 0.3719], ["Zr", 0.4613, 0.8166, 0.3229], ["Hf", 0.8227, 0.1195, 0.7621], ["O", 0.9908, 0.3664, 0.5331], ["O", 0.2866, 0.1523, 0.5072], ["Hf", 0.384, 0.6672, 0.7685], ["O", 0.2057, 0.3239, 0.4351], ["O", 0.0984, 0.4299, 0.6572], ["O", 0.4239, 0.9827, 0.5567], ["Hf", 0.7676, 0.3057, 0.8335], ["O", 0.2532, 0.7925, 0.6318], ["O", 0.0369, 0.6287, 0.3237], ["O", 0.1979, 0.2003, 0.5894], ["O", 0.8113, 0.4909, 0.6985], ["O", 0.945, 0.6764, 0.4254], ["O", 0.3685, 0.7239, 0.562], ["Hf", 0.7676, 0.04, 0.6413], ["Hf", 0.7295, 0.4894, 0.6247], ["Hf", 0.922, 0.4799, 0.5434], ["Hf", 0.2344, 0.8305, 0.7113], ["Hf", 0.2276, 0.3046, 0.7297], ["Hf", 0.0867, 0.2885, 0.6061], ["O", 0.2231, 0.4568, 0.5679], ["O", 0.715, 0.6195, 0.3442], ["O", 0.3326, 0.4983, 0.2427], ["O", 0.6537, 0.2843, 0.8918], ["Hf", 0.2477, 0.6193, 0.6284], ["O", 0.8835, 0.2033, 0.6864], ["Hf", 0.9302, 0.6209, 0.7535], ["O", 0.4151, 0.6003, 0.6283], ["O", 0.3508, 0.3117, 0.7926], ["O", 0.6122, 0.2837, 0.6613], ["O", 0.2027, 0.8246, 0.4694], ["O", 0.4374, 0.9931, 0.6892], ["O", 0.0965, 0.1986, 0.6737], ["Hf", 0.4988, 0.5378, 0.6831], ["O", 0.7045, 0.1867, 0.4081], ["O", 0.2872, 0.6885, 0.7095], ["O", 0.6933, 0.1127, 0.8149], ["O", 0.2834, 0.1588, 0.3998], ["Zr", 0.8996, 0.6559, 0.3524], ["O", 0.1396, 0.9149, 0.5486], ["O", 0.9399, 0.8401, 0.3448], ["O", 0.527, 0.1956, 0.7799], ["Hf", 0.3964, 0.2977, 0.5887], ["O", 0.8295, 0.9297, 0.6767], ["Hf", 0.6497, 0.3559, 0.7374], ["O", 0.2908, 0.6669, 0.2863], ["Hf", 0.7522, 0.859, 0.4932], ["O", 0.2569, 0.569, 0.8241], ["O", 0.7858, 0.285, 0.7491], ["O", 0.8618, 0.7985, 0.5285], ["Hf", 0.5806, 0.0048, 0.4216], ["Zr", 0.8251, 0.8161, 0.6125], ["Hf", 0.0845, 0.435, 0.8092], ["O", 0.0108, 0.4926, 0.7551], ["Hf", 0.7161, 0.7869, 0.3486], ["O", 0.7699, 0.8125, 0.4229], ["O", 0.1121, 0.7492, 0.7819], ["O", 0.6184, 0.8929, 0.3753], ["O", 0.1379, 0.9027, 0.6705], ["Hf", 0.9229, 0.3865, 0.6873], ["O", 0.9594, 0.267, 0.4376], ["O", 0.2233, 0.4405, 0.3401], ["O", 0.0954, 0.5925, 0.5868], ["O", 0.8543, 0.7289, 0.7571], ["O", 0.7812, 0.4649, 0.8004], ["Zr", 0.3338, 0.1274, 0.7911], ["O", 0.5528, 0.3412, 0.4399], ["O", 0.9109, 0.0288, 0.4985], ["O", 0.5248, 0.6839, 0.3275], ["O", 0.9897, 0.3792, 0.3459], ["O", 0.7216, 0.8961, 0.5828], ["Hf", 0.1471, 0.411, 0.4878], ["O", 0.0747, 0.9713, 0.4531], ["O", 0.4616, 0.8479, 0.7892], ["Hf", 0.2781, 0.7093, 0.4589], ["O", 0.5137, 0.439, 0.2896], ["O", 0.8985, 0.1611, 0.5895], ["O", 0.7798, 0.4489, 0.3594], ["Hf", 0.4198, 0.5789, 0.5468], ["O", 0.5553, 0.4681, 0.6136], ["O", 0.6105, 0.0217, 0.6084], ["O", 0.8383, 0.4206, 0.4677], ["O", 0.0482, 0.1236, 0.3456], ["O", 0.557, 0.6887, 0.7478], ["O", 0.0474, 0.6728, 0.6879], ["Zr", 0.4999, 0.107, 0.6247], ["O", 0.8568, 0.4118, 0.617], ["O", 0.1174, 0.5336, 0.4347], ["Zr", 0.15, 0.5693, 0.3465], ["O", 0.2162, 0.1238, 0.7335], ["Hf", 0.0859, 0.0671, 0.5283], ["Hf", 0.8504, 0.353, 0.3983], ["O", 0.7374, 0.4579, 0.547], ["O", 0.6858, 0.9912, 0.4882], ["Hf", 0.6474, 0.3054, 0.4989], ["Hf", 0.3895, 0.0873, 0.3675], ["O", 0.3205, 0.5722, 0.4803], ["Hf", 0.5316, 0.8869, 0.5469], ["O", 0.6695, 0.0195, 0.7159], ["O", 0.4624, 0.9695, 0.3564], ["Hf", 0.3137, 0.9988, 0.5046], ["Hf", 0.4072, 0.5015, 0.3151], ["O", 0.2716, 0.0886, 0.8642], ["Hf", 0.8695, 0.1724, 0.5089], ["O", 0.9384, 0.3587, 0.8579], ["O", 0.5158, 0.2391, 0.5578], ["Hf", 0.5919, 0.4145, 0.3549], ["O", 0.4047, 0.4084, 0.5226], ["Hf", 0.3683, 0.3101, 0.4479], ["O", 0.5426, 0.8855, 0.2543], ["Hf", 0.5256, 0.0157, 0.762], ["O", 0.8161, 0.9622, 0.7813], ["O", 0.9863, 0.6641, 0.535], ["O", 0.5706, 0.734, 0.5193], ["O", 0.0727, 0.2867, 0.7744], ["O", 0.3507, 0.3472, 0.664], ["Hf", 0.0088, 0.7926, 0.4844], ["O", 0.6855, 0.6886, 0.6644], ["O", 0.4436, 0.4367, 0.387], ["Zr", 0.0759, 0.7485, 0.609], ["O", 0.2203, 0.9732, 0.3361], ["O", 0.448, 0.0744, 0.4454], ["O", 0.3381, 0.4946, 0.7321], ["O", 0.4507, 0.8624, 0.4716], ["H", 0.3001, 0.6174, 0.2575], ["H", 0.8628, 0.9559, 0.279], ["H", 0.3818, 0.4977, 0.2132], ["H", 0.6304, 0.907, 0.2532], ["H", 0.5699, 0.2194, 0.9005], ["H", 0.4307, 0.3892, 0.7893], ["H", 0.2532, 0.1378, 0.8884], ["H", 0.1438, 0.8047, 0.812]]}, "structure_after_r2scan": {"lattice_angstrom": [[12.271, 0.0, 0.0], [-6.135, 10.627, 0.0], [0.0, 0.0, 25.15]], "sites_fractional": [["Mo", 0.1598, 0.6379, 0.063], ["Te", 0.8258, 0.3041, 0.9922], ["Te", 0.8254, 0.3046, 0.1352], ["Mo", 0.3221, 0.9679, 0.0644], ["Te", 0.9912, 0.6373, 0.9921], ["Te", 0.9918, 0.6374, 0.1343], ["Mo", 0.1592, 0.1375, 0.0638], ["Te", 0.8254, 0.804, 0.991], ["Te", 0.825, 0.8047, 0.1351], ["Mo", 0.3239, 0.4709, 0.0633], ["Te", 0.9928, 0.1383, 0.992], ["Te", 0.991, 0.137, 0.1345], ["Mo", 0.4922, 0.8074, 0.0628], ["Te", 0.1583, 0.4709, 0.9912], ["Te", 0.1579, 0.4714, 0.1349], ["Mo", 0.4925, 0.3059, 0.0637], ["Te", 0.1577, 0.9702, 0.9925], ["Te", 0.1568, 0.9701, 0.1358], ["Mo", 0.6607, 0.6381, 0.063], ["Te", 0.3254, 0.3046, 0.9921], ["Te", 0.3256, 0.3046, 0.1349], ["Mo", 0.8246, 0.9698, 0.0626], ["Te", 0.4922, 0.6386, 0.9921], ["Te", 0.4945, 0.641, 0.1332], ["Mo", 0.6599, 0.1378, 0.0634], ["Te", 0.3246, 0.8051, 0.9913], ["Te", 0.3252, 0.8031, 0.1357], ["Mo", 0.8234, 0.4697, 0.0633], ["Te", 0.489, 0.1349, 0.9941], ["Te", 0.4919, 0.1373, 0.135], ["Mo", 0.9909, 0.8051, 0.0634], ["Te", 0.6582, 0.471, 0.9914], ["Te", 0.6589, 0.4718, 0.1355], ["Mo", 0.9923, 0.3054, 0.0634], ["Te", 0.6591, 0.9724, 0.9908], ["Te", 0.6602, 0.9718, 0.1343], ["O", 0.0841, 0.2403, 0.5242], ["Zr", 0.7497, 0.8093, 0.7398], ["O", 0.8746, 0.6816, 0.6217], ["O", 0.7301, 0.2171, 0.5259], ["Hf", 0.1657, 0.0806, 0.6554], ["O", 0.7774, 0.9, 0.2847], ["Zr", 0.083, 0.2901, 0.3754], ["O", 0.3268, 0.9724, 0.7741], ["O", 0.3106, 0.726, 0.3847], ["O", 0.0071, 0.9868, 0.6041], ["O", 0.344, 0.1318, 0.6298], ["O", 0.5183, 0.2424, 0.3353], ["O", 0.5776, 0.4653, 0.7281], ["Hf", 0.0966, 0.0044, 0.3734], ["Zr", 0.4644, 0.8221, 0.3235], ["Hf", 0.8272, 0.1287, 0.763], ["O", 0.9947, 0.3731, 0.5357], ["O", 0.2887, 0.1588, 0.5082], ["Hf", 0.385, 0.6735, 0.7694], ["O", 0.2079, 0.3301, 0.4367], ["O", 0.1021, 0.4377, 0.6585], ["O", 0.4272, 0.9903, 0.5573], ["Hf", 0.7674, 0.3113, 0.835], ["O", 0.256, 0.7997, 0.6326], ["O", 0.0403, 0.6346, 0.3265], ["O", 0.1999, 0.2059, 0.5905], ["O", 0.816, 0.4979, 0.6998], ["O", 0.9446, 0.6803, 0.4268], ["O", 0.3704, 0.7307, 0.5616], ["Hf", 0.7702, 0.0468, 0.6423], ["Hf", 0.7309, 0.4972, 0.6267], ["Hf", 0.9246, 0.4865, 0.5452], ["Hf", 0.2381, 0.838, 0.7123], ["Hf", 0.2287, 0.3127, 0.7298], ["Hf", 0.0892, 0.2959, 0.6065], ["O", 0.2272, 0.4653, 0.5693], ["O", 0.7171, 0.626, 0.3462], ["O", 0.3333, 0.5, 0.2436], ["O", 0.6476, 0.2848, 0.8908], ["Hf", 0.2509, 0.6272, 0.629], ["O", 0.8847, 0.2111, 0.6867], ["Hf", 0.9332, 0.6285, 0.7547], ["O", 0.4193, 0.6112, 0.629], ["O", 0.3482, 0.3177, 0.7932], ["O", 0.6163, 0.291, 0.6617], ["O", 0.2048, 0.8297, 0.4713], ["O", 0.442, 0.0003, 0.6899], ["O", 0.0977, 0.2053, 0.6744], ["Hf", 0.5014, 0.5472, 0.6837], ["O", 0.7083, 0.1944, 0.4112], ["O", 0.2893, 0.6952, 0.7103], ["O", 0.696, 0.1194, 0.8151], ["O", 0.2858, 0.1633, 0.4014], ["Zr", 0.9017, 0.6621, 0.3531], ["O", 0.1424, 0.9223, 0.5498], ["O", 0.941, 0.8465, 0.3465], ["O", 0.5301, 0.2032, 0.7799], ["Hf", 0.3979, 0.304, 0.5894], ["O", 0.8322, 0.9365, 0.6773], ["Hf", 0.6535, 0.3633, 0.7383], ["O", 0.2945, 0.6694, 0.288], ["Hf", 0.7551, 0.8663, 0.4941], ["O", 0.2586, 0.5758, 0.8248], ["O", 0.7884, 0.2918, 0.7504], ["O", 0.8651, 0.8069, 0.5296], ["Hf", 0.5833, 0.0107, 0.422], ["Zr", 0.8279, 0.8234, 0.6132], ["Hf", 0.0854, 0.4415, 0.8111], ["O", 0.0136, 0.5001, 0.7569], ["Hf", 0.7202, 0.794, 0.3494], ["O", 0.7722, 0.8187, 0.4242], ["O", 0.1154, 0.7579, 0.7831], ["O", 0.6224, 0.8999, 0.376], ["O", 0.1417, 0.9101, 0.6718], ["Hf", 0.9274, 0.3952, 0.6888], ["O", 0.9638, 0.2761, 0.4398], ["O", 0.2267, 0.4465, 0.3428], ["O", 0.099, 0.6007, 0.5871], ["O", 0.8563, 0.736, 0.7571], ["O", 0.7829, 0.4712, 0.8012], ["Zr", 0.338, 0.1354, 0.792], ["O", 0.5548, 0.3479, 0.4419], ["O", 0.9137, 0.0364, 0.4993], ["O", 0.529, 0.6909, 0.328], ["O", 0.9937, 0.3872, 0.3484], ["O", 0.7247, 0.9038, 0.5833], ["Hf", 0.1509, 0.4182, 0.4893], ["O", 0.0767, 0.9763, 0.4545], ["O", 0.4633, 0.8547, 0.7891], ["Hf", 0.2825, 0.7162, 0.4609], ["O", 0.5175, 0.4458, 0.2911], ["O", 0.9018, 0.1664, 0.5902], ["O", 0.7821, 0.4551, 0.3613], ["Hf", 0.4239, 0.5857, 0.5479], ["O", 0.5566, 0.4767, 0.6134], ["O", 0.6122, 0.0266, 0.6099], ["O", 0.8411, 0.4274, 0.4698], ["O", 0.0538, 0.1305, 0.3471], ["O", 0.5583, 0.6956, 0.748], ["O", 0.0501, 0.6796, 0.6893], ["Zr", 0.5035, 0.1141, 0.6251], ["O", 0.8616, 0.4212, 0.6189], ["O", 0.1203, 0.5415, 0.4377], ["Zr", 0.1543, 0.5755, 0.348], ["O", 0.2195, 0.1329, 0.7344], ["Hf", 0.087, 0.0721, 0.5297], ["Hf", 0.8539, 0.3612, 0.4002], ["O", 0.7392, 0.4632, 0.5495], ["O", 0.6894, 0.9995, 0.4893], ["Hf", 0.6506, 0.3124, 0.5005], ["Hf", 0.3914, 0.0917, 0.3684], ["O", 0.3251, 0.5789, 0.4814], ["Hf", 0.5349, 0.8939, 0.5478], ["O", 0.6734, 0.0259, 0.7167], ["O", 0.4661, 0.976, 0.3573], ["Hf", 0.3157, 0.0055, 0.5058], ["Hf", 0.4108, 0.5085, 0.3153], ["O", 0.2958, 0.1047, 0.8668], ["Hf", 0.872, 0.1794, 0.51], ["O", 0.9385, 0.3641, 0.8588], ["O", 0.5172, 0.2455, 0.5586], ["Hf", 0.594, 0.4206, 0.3564], ["O", 0.4046, 0.4137, 0.5234], ["Hf", 0.3703, 0.3163, 0.4486], ["O", 0.5449, 0.8938, 0.2561], ["Hf", 0.5299, 0.023, 0.7627], ["O", 0.8209, 0.971, 0.7817], ["O", 0.9859, 0.6707, 0.537], ["O", 0.5737, 0.7412, 0.5202], ["O", 0.0705, 0.2944, 0.7739], ["O", 0.3507, 0.3547, 0.6641], ["Hf", 0.0105, 0.797, 0.4853], ["O", 0.6871, 0.6969, 0.6648], ["O", 0.4449, 0.442, 0.3878], ["Zr", 0.0782, 0.756, 0.6103], ["O", 0.2212, 0.9752, 0.3385], ["O", 0.4485, 0.0789, 0.4461], ["O", 0.3398, 0.5019, 0.7327], ["O", 0.4548, 0.87, 0.4724], ["H", 0.3017, 0.6191, 0.2589], ["H", 0.8632, 0.955, 0.2743], ["H", 0.3663, 0.477, 0.2137], ["H", 0.6319, 0.9146, 0.2511], ["H", 0.5592, 0.233, 0.8978], ["H", 0.4181, 0.3994, 0.8017], ["H", 0.2586, 0.1282, 0.895], ["H", 0.1497, 0.8117, 0.8137]]}, "definitions": "The barrier for holes is the channel's valence edge less the insulator's, and that for electrons is the insulator's conduction edge less the channel's. By our own rule, the glass's valence edge passes over one filled level for every 20 anions, which in oxides usually puts it 0.2 to 0.7 eV under the highest, and with nitrogen can put it further. Its conduction edge passes over up to as many empty levels that are spread over fewer than ten atoms.", "run_times": ["r²SCAN and HSE06 on the channel in our DFT code, 2 runs (3 to 12 atoms): 17 to 235 s each on 16 vCPUs (AMD EPYC, Intel Xeon).", "melt, quench and vibrations of the glass with PET-MAD, 6 runs (105 atoms): 1,433 to 2,146 s each on 4 vCPUs (AMD EPYC).", "r²SCAN relaxation of the glass in our DFT code, 6 runs (105 atoms): 159 to 619 s each on 16 vCPUs (AMD EPYC, Intel Xeon).", "levels of the glass in our DFT code, once with HSE06 and twice with dielectric-dependent PBE0, 6 runs (105 atoms): 418 to 557 s each on 16 vCPUs (AMD EPYC).", "melt and quench of the film with PET-MAD, 16 runs (147 atoms): 833 to 2,819 s each on 4 vCPUs (AMD EPYC, Intel Xeon).", "relaxation of the sheet on the film with PET-MAD and D3, 16 runs (183 atoms): 457 to 833 s each on 4 vCPUs (AMD EPYC).", "r²SCAN+rVV10 relaxation of the stack in our DFT code, 16 runs (183 atoms): 135 to 378 s each on 16 vCPUs (AMD EPYC, Intel Xeon)."]}